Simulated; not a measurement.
{"material": "amorphous SiO₂/largely crystalline HfO₂ with an oxide layer of 50% Ga and 50% In, at 10.9×10¹⁴ cations/cm²", "family": "thinner and thicker dipole layers between amorphous silica and largely crystalline hafnia", "design": {"dopant": "In", "codopant": "Ga", "share": 50, "cations": 12}, "added_cations_1e14_per_cm2": {"Ga": 5.44, "In": 5.44}, "method": "Learned potentials made this structure. NEP89 quenched the two films, and PET-MAD relaxed them, and then, with every mass set to 25 u, melted the middle of the stack at 5000 K, held it at 3200 K for 4.5 ps, cooled it to 1400 K in 9 ps and then to 100 K, and relaxed it. r²SCAN at 500 eV (PAW, Γ point, dipole correction) then relaxed it for up to 12 steps, towards 0.12 eV/Å. Atoms tagged 0 stayed where the potentials put them, and those tagged 2 moved as one body. The undoped stacks' and crystalline oxides' values were calculated beforehand in the DFT code, with the same PAW files. A threshold shift is the vacuum step of a blank, which is the same stack with a layer of HfO₂, less this stack's. The blank's layer has as many cations as this one. What HSE06 adds to the blank is taken from a blank with eight. No cell was tested for whether bonds still join the silica to the hafnia.", "check_against_measurements": "At this dose the method failed its check. With La, Al and Y, mean shifts from the blank were 0.37 V off, where predicting no shift gives 0.29, though the three came out in the measured order. From the stack with no layer, which wasn't the check's zero, they were 0.20 V off. The measured values were interpolated or scaled from other doses, and the other elements and quantities are unchecked at this one. No measured shift was compared for Ga. No measured shift was compared for In.", "limits": "There is no silicon channel, gate metal or fixed charge, and the layer was put at the interface by hand. The potentials have no explicit long-range electrostatics. PET-MAD's energies favour large dipoles more than r²SCAN's do, so it probably exaggerates differences between layers. The slab's free faces can set its gap. The melt's height is fixed by an assumed volume for each oxide, which the added thickness mostly repeats.", "note": "This is one small glass. Its step scatters from glass to glass by 0.6 to 1.2 V, depending on the layer, so only the mean of many is a prediction. A state's shares are as the DFT code divides it among the atoms, and another division would give other shares.", "zero_of_the_shifts": "The blank only adds HfO₂ to HfO₂, which should shift nothing, yet its vacuum step lies 0.41 ± 0.05 V from that of the stack with no layer, for an unknown cause. So the zero of these shifts is unsure by about that much, and those from the blank were mostly more negative than the measured ones. This layer's mean shift is negative from the blank and positive from the stack with no layer, so the calculation doesn't show which way it moves a threshold.", "threshold_shift_of_all_cells_V": {"mean": -0.045, "standard_error": 0.074, "cells": 126, "mean_from_the_stack_with_no_layer": 0.359}, "r2SCAN": {"vacuum_step_hafnia_less_silica_eV": -1.482, "slab_gap_eV": 2.802, "highest_filled_state_shares": {"O": 0.95, "Si": 0.0, "Hf": 0.05, "In": 0.0, "Ga": 0.0}, "lowest_empty_state_shares": {"O": 0.55, "Si": 0.03, "Hf": 0.03, "In": 0.32, "Ga": 0.08}, "threshold_shift_V": 0.044, "largest_force_left_eV_per_angstrom": 0.088, "dopants": {"Ga": {"effective_coordination_number": 4.22, "oxygen_bond_angstrom": 1.875, "share_of_its_oxygens_on_Si": 0.3, "share_of_its_oxygens_on_Hf": 0.57}, "In": {"effective_coordination_number": 4.85, "oxygen_bond_angstrom": 2.153, "share_of_its_oxygens_on_Si": 0.36, "share_of_its_oxygens_on_Hf": 0.44}}, "Si_O_Si_bridges": 42, "oxygens_on_one_Si": 12, "O_O_bonds": 0}, "structure_from_the_learned_potentials": {"cell_angstrom": [10.5, 10.5, 30.0], "elements": "O Si Si O O Si Si O O Si O O O O O O Si Si O O O O O Si O O O O O Si O O Si Si Si O O O O O Si O Si O O Si O Si O O O O O O Si Si Si O Si O Si O O O O O Si Si Si O O O O O Hf O O O O O Hf O Hf O Hf O O O O Hf O O O O O Hf O Hf Hf O Hf O O Hf Hf O O O O Hf O O Hf O O Hf Hf O Hf Hf O Hf Hf O O O Hf O O O O Hf O Hf O O Hf Hf O O O O O O In O O In O O O O O O In O O Ga O Ga O O Ga O Ga In O Ga O In In O O Ga", "tags": "100010010110110111110011000011111010011100101100100110011100101100100111222212212121221211222221122221211212112212211212111111212112211222111111111111111111111111111111111111", "positions_angstrom": [[2.076, 2.43, 10.78], [0.858, 0.258, 6.58], [0.683, 7.931, 6.232], [0.767, 7.976, 7.862], [8.879, 4.372, 13.258], [5.648, 7.048, 6.486], [1.409, 3.101, 6.645], [7.238, 5.873, 11.148], [6.904, 7.275, 5.434], [5.022, 5.618, 14.157], [2.946, 9.147, 12.647], [8.52, 2.298, 8.107], [4.759, 0.401, 11.381], [5.83, 9.02, 13.635], [2.857, 6.079, 7.952], [8.126, 5.138, 16.73], [1.098, 5.567, 11.515], [5.211, 0.653, 9.864], [8.188, 9.722, 12.117], [1.892, 8.7, 10.176], [10.346, 3.455, 6.386], [1.143, 9.414, 5.698], [5.09, 5.839, 12.573], [9.484, 9.182, 11.265], [4.306, 6.373, 5.83], [8.108, 4.556, 6.886], [7.948, 8.412, 7.519], [8.141, 2.042, 5.634], [7.834, 9.987, 14.776], [7.662, 2.632, 9.511], [9.168, 7.654, 10.945], [2.051, 5.464, 10.247], [5.709, 6.457, 11.221], [8.178, 8.204, 5.898], [7.51, 9.001, 13.466], [1.36, 10.481, 8.102], [1.685, 6.778, 5.704], [3.87, 1.294, 9.111], [5.856, 9.753, 9.288], [1.434, 6.984, 12.22], [8.206, 0.493, 6.188], [6.148, 6.028, 7.634], [8.892, 2.947, 12.523], [6.993, 0.261, 7.282], [1.58, 4.376, 12.595], [1.693, 8.541, 11.806], [1.627, 2.932, 8.232], [8.802, 3.104, 6.711], [10.019, 9.686, 9.781], [5.395, 8.51, 7.216], [6.852, 3.969, 9.137], [8.423, 2.872, 10.933], [4.674, 6.083, 10.019], [9.749, 0.4, 6.702], [2.838, 5.842, 6.358], [2.823, 2.545, 9.323], [8.73, 6.174, 10.576], [8.55, 5.99, 8.979], [6.639, 9.308, 7.951], [1.596, 1.596, 6.012], [1.473, 2.705, 12.262], [2.412, 4.269, 6.072], [5.732, 8.04, 11.245], [6.499, 1.596, 9.798], [9.667, 7.594, 5.708], [8.064, 9.692, 5.193], [3.386, 5.402, 9.342], [0.899, 9.18, 8.953], [7.376, 5.182, 8.203], [10.06, 5.332, 11.061], [10.419, 2.338, 12.392], [3.785, 3.844, 9.22], [4.558, 6.583, 22.996], [4.228, 8.332, 24.807], [3.08, 10.083, 24.381], [7.037, 4.833, 24.76], [0.619, 1.384, 21.188], [9.481, 8.336, 24.804], [7.08, 10.086, 22.801], [6.571, 2.393, 16.047], [0.416, 1.333, 23.274], [0.512, 5.916, 15.079], [5.672, 4.832, 23.282], [8.4, 4.678, 20.76], [3.082, 3.082, 24.378], [1.785, 4.838, 24.757], [4.03, 8.632, 17.401], [7.086, 6.577, 22.799], [9.264, 7.624, 16.338], [7.202, 10.019, 20.637], [4.556, 3.083, 22.988], [4.554, 10.086, 22.996], [9.807, 6.586, 22.991], [1.783, 1.333, 24.747], [9.48, 4.838, 24.807], [1.775, 10.216, 20.767], [3.752, 6.502, 19.485], [8.336, 6.583, 24.384], [5.671, 1.335, 23.286], [9.478, 1.329, 24.802], [8.334, 3.084, 24.389], [8.397, 1.199, 20.369], [1.83, 3.087, 22.794], [1.855, 2.933, 20.692], [4.819, 4.912, 19.331], [7.086, 3.083, 22.803], [5.763, 10.186, 19.188], [9.806, 3.087, 22.999], [3.092, 9.336, 19.592], [8.152, 9.155, 16.663], [9.8, 10.083, 22.986], [7.039, 8.333, 24.753], [9.987, 4.637, 19.237], [1.83, 10.08, 22.794], [1.835, 6.582, 22.794], [7.357, 2.943, 20.649], [7.505, 6.551, 20.684], [4.225, 1.337, 24.807], [4.732, 8.199, 19.252], [3.082, 6.582, 24.382], [0.622, 10.276, 19.024], [4.617, 1.387, 19.504], [2.21, 9.62, 17.516], [5.56, 4.774, 17.415], [0.653, 4.528, 20.893], [1.277, 0.738, 16.432], [0.421, 4.837, 23.28], [3.494, 3.432, 19.59], [1.787, 8.335, 24.751], [8.5, 9.531, 18.652], [0.644, 8.53, 21.107], [8.334, 10.082, 24.383], [7.036, 1.337, 24.762], [10.023, 8.386, 19.484], [5.852, 8.308, 21.077], [4.227, 4.829, 24.802], [0.42, 8.336, 23.276], [5.668, 8.334, 23.282], [6.041, 2.867, 19.063], [5.961, 1.346, 21.192], [5.891, 4.854, 21.044], [8.428, 8.386, 20.914], [3.18, 1.246, 20.881], [2.331, 9.0, 15.528], [8.675, 5.83, 14.653], [2.757, 3.354, 16.215], [0.794, 2.667, 18.79], [4.511, 8.679, 15.377], [6.388, 6.703, 18.962], [8.188, 7.589, 13.681], [3.884, 6.591, 14.845], [0.609, 5.241, 17.795], [3.325, 1.068, 17.982], [9.244, 6.549, 19.348], [9.587, 1.213, 18.573], [0.91, 8.055, 17.889], [4.282, 4.152, 14.281], [0.336, 6.69, 16.757], [6.458, 8.102, 16.529], [1.936, 2.212, 17.361], [6.411, 5.801, 14.938], [8.043, 1.928, 13.461], [4.759, 9.279, 12.106], [2.277, 1.986, 13.45], [7.9, 1.377, 15.144], [2.29, 4.928, 14.833], [0.328, 9.35, 12.223], [7.128, 3.598, 17.371], [8.746, 0.761, 16.689], [4.534, 2.42, 15.402], [2.212, 0.24, 14.466], [8.558, 3.182, 18.61], [4.245, 0.436, 15.062], [6.603, 6.26, 16.866]]}, "structure_after_r2SCAN": {"cell_angstrom": [10.5, 10.5, 30.0], "elements": "O Si Si O O Si Si O O Si O O O O O O Si Si O O O O O Si O O O O O Si O O Si Si Si O O O O O Si O Si O O Si O Si O O O O O O Si Si Si O Si O Si O O O O O Si Si Si O O O O O Hf O O O O O Hf O Hf O Hf O O O O Hf O O O O O Hf O Hf Hf O Hf O O Hf Hf O O O O Hf O O Hf O O Hf Hf O Hf Hf O Hf Hf O O O Hf O O O O Hf O Hf O O Hf Hf O O O O O O In O O In O O O O O O In O O Ga O Ga O O Ga O Ga In O Ga O In In O O Ga", "tags": "100010010110110111110011000011111010011100101100100110011100101100100111222212212121221211222221122221211212112212211212111111212112211222111111111111111111111111111111111111", "positions_angstrom": [[2.181, 2.394, 10.712], [0.858, 0.258, 6.58], [0.683, 7.931, 6.232], [0.767, 7.976, 7.862], [8.962, 4.199, 13.185], [5.648, 7.048, 6.486], [1.409, 3.101, 6.645], [7.319, 5.819, 11.139], [6.904, 7.275, 5.434], [5.066, 5.436, 14.004], [3.015, 9.016, 12.541], [8.52, 2.298, 8.107], [4.759, 0.356, 11.346], [5.842, 8.82, 13.479], [2.857, 6.079, 7.952], [8.148, 4.895, 16.564], [1.153, 5.466, 11.469], [5.217, 0.648, 9.836], [8.194, 9.591, 12.015], [1.903, 8.652, 10.138], [10.346, 3.455, 6.386], [1.143, 9.414, 5.698], [5.089, 5.795, 12.447], [9.54, 9.106, 11.237], [4.306, 6.373, 5.83], [8.108, 4.556, 6.886], [7.948, 8.412, 7.519], [8.141, 2.042, 5.634], [7.814, 9.802, 14.621], [7.659, 2.622, 9.487], [9.326, 7.564, 10.897], [2.147, 5.368, 10.24], [5.781, 6.387, 11.128], [8.178, 8.204, 5.898], [7.513, 8.815, 13.321], [1.36, 10.481, 8.102], [1.685, 6.778, 5.704], [3.899, 1.256, 9.037], [5.881, 9.753, 9.292], [1.458, 6.889, 12.168], [8.206, 0.493, 6.188], [6.148, 6.028, 7.634], [8.982, 2.799, 12.422], [6.993, 0.261, 7.282], [1.624, 4.269, 12.542], [1.722, 8.434, 11.753], [1.627, 2.932, 8.232], [8.802, 3.104, 6.711], [10.038, 9.682, 9.782], [5.395, 8.51, 7.216], [6.852, 3.969, 9.137], [8.494, 2.82, 10.855], [4.749, 6.02, 9.929], [9.749, 0.4, 6.702], [2.838, 5.842, 6.358], [2.873, 2.52, 9.246], [8.808, 6.105, 10.545], [8.571, 5.977, 8.953], [6.639, 9.308, 7.951], [1.596, 1.596, 6.012], [1.553, 2.61, 12.178], [2.412, 4.269, 6.072], [5.83, 7.972, 11.1], [6.484, 1.61, 9.811], [9.667, 7.594, 5.708], [8.064, 9.692, 5.193], [3.443, 5.352, 9.286], [0.899, 9.18, 8.953], [7.376, 5.182, 8.203], [10.124, 5.225, 10.993], [10.509, 2.206, 12.262], [3.849, 3.802, 9.089], [4.558, 6.309, 22.712], [4.228, 8.058, 24.523], [3.08, 9.809, 24.097], [7.037, 4.559, 24.477], [0.62, 1.122, 20.904], [9.481, 8.062, 24.52], [7.08, 9.812, 22.518], [6.585, 2.174, 15.794], [0.416, 1.059, 22.991], [0.559, 5.745, 14.884], [5.673, 4.558, 22.999], [8.408, 4.422, 20.498], [3.083, 2.808, 24.095], [1.785, 4.564, 24.473], [4.026, 8.402, 17.161], [7.086, 6.303, 22.516], [9.276, 7.403, 16.192], [7.212, 9.757, 20.357], [4.556, 2.809, 22.704], [4.554, 9.812, 22.713], [9.807, 6.312, 22.708], [1.783, 1.059, 24.463], [9.48, 4.564, 24.524], [1.78, 9.96, 20.501], [3.751, 6.241, 19.194], [8.336, 6.309, 24.1], [5.671, 1.061, 23.002], [9.478, 1.055, 24.519], [8.334, 2.81, 24.106], [8.402, 0.949, 20.139], [1.83, 2.813, 22.511], [1.861, 2.673, 20.422], [4.815, 4.656, 19.052], [7.086, 2.81, 22.519], [5.772, 9.932, 18.912], [9.806, 2.813, 22.715], [3.112, 9.073, 19.354], [8.146, 8.938, 16.468], [9.8, 9.809, 22.702], [7.039, 8.059, 24.469], [9.994, 4.395, 18.969], [1.83, 9.806, 22.51], [1.835, 6.309, 22.511], [7.357, 2.698, 20.384], [7.521, 6.289, 20.424], [4.225, 1.064, 24.523], [4.732, 7.941, 18.993], [3.082, 6.308, 24.098], [0.633, 10.03, 18.763], [4.626, 1.134, 19.244], [2.218, 9.395, 17.275], [5.556, 4.525, 17.147], [0.651, 4.262, 20.625], [1.266, 0.529, 16.179], [0.421, 4.563, 22.996], [3.516, 3.168, 19.341], [1.787, 8.061, 24.468], [8.497, 9.298, 18.448], [0.652, 8.267, 20.833], [8.334, 9.808, 24.099], [7.036, 1.063, 24.478], [10.026, 8.125, 19.235], [5.857, 8.052, 20.799], [4.227, 4.555, 24.518], [0.42, 8.063, 22.992], [5.668, 8.06, 22.999], [6.06, 2.604, 18.775], [5.956, 1.09, 20.909], [5.891, 4.569, 20.764], [8.434, 8.122, 20.665], [3.179, 0.99, 20.612], [2.33, 8.787, 15.306], [8.729, 5.679, 14.531], [2.82, 3.153, 16.023], [0.818, 2.424, 18.536], [4.513, 8.469, 15.162], [6.4, 6.432, 18.704], [8.235, 7.431, 13.542], [3.928, 6.364, 14.747], [0.644, 4.993, 17.546], [3.304, 0.807, 17.745], [9.252, 6.294, 19.096], [9.622, 0.985, 18.366], [0.962, 7.804, 17.689], [4.347, 3.965, 14.051], [0.379, 6.477, 16.558], [6.469, 7.879, 16.343], [1.96, 1.984, 17.106], [6.472, 5.613, 14.749], [8.157, 1.724, 13.303], [4.811, 9.188, 11.949], [2.357, 1.868, 13.349], [7.947, 1.17, 14.972], [2.348, 4.754, 14.708], [0.38, 9.272, 12.213], [7.127, 3.35, 17.142], [8.769, 0.534, 16.509], [4.554, 2.21, 15.115], [2.216, 0.046, 14.252], [8.577, 2.927, 18.372], [4.251, 0.224, 14.852], [6.626, 6.028, 16.678]]}, "run_times": ["melt and quench of 2 cells with the learned potential PET-MAD, 64 runs (174 atoms): 2,272 to 5,808 s each on 4 vCPUs (AMD EPYC, Intel Xeon).", "r²SCAN relaxation, 127 runs (174 atoms): 98 to 1,355 s each on 16 vCPUs (AMD EPYC, Intel Xeon).", "HSE06 single point, 4 runs (174 atoms): 565 to 763 s each on 16 vCPUs (AMD EPYC)."]}